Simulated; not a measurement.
{"title": "Diffusion of Cd through Re, by vacancies", "series": ["Cd in elemental metals, on the host's site", "Guests in Re, on the host's site"], "method": "Plane-wave PAW DFT in our DFT code, in a neutral periodic cell of the ideal crystal, of fixed size, at 0 K, with no zero-point energy or spin–orbit coupling. The learned potential PET-OMat-S 1.0 proposed starting structures, and gives none of the values. r²SCAN relaxed them with quicker settings: a 2×2×2 k-mesh, a smearing of 0.2 eV, coarser grids, larger cores for a host's late metals, and plane waves that fade out around 390 eV. r²SCAN's energies are single points at those structures, on a 6×6×5 mesh (interpolated from a coarser one) with that cutoff at 450 eV and a search for lower electronic and magnetic states, and are extrapolated from a smearing of 0.1 eV to none. PBEsol, RPBE and optB86b-vdW gave single points on the coarse mesh, with spin only where r²SCAN has moments and with those structures stretched to each one's own lattice, and take r²SCAN's correction for the mesh.", "search": "The potential found 8 forms and tried 29 paths between them. r²SCAN then made 8 relaxations, screened the saddles that could matter by single points, and made 9 climbing-image elastic bands, from bent starts. No saddle's vibrations were calculated. The search allows one vacancy, within 5.0 Å of the guest, and at most one host atom on a wrong site, so it leaves out clusters of vacancies. This is diffusion through the perfect lattice, while in a real film grain boundaries are often much faster.", "definitions": "The migration barrier is the highest saddle of the lowest path found on which the guest can travel without end, over the defect's lowest form. The pair has to travel as a whole, so the vacancy must also get round the guest, or leave it and come back. A binding energy is positive where the two attract. The activation energies are the highest saddle over the lone guest on its site, with and without the cost of making the vacancy, and hold at low temperature while few guests are paired. But where a vacancy costs less than the binding energy, most guests on these sites are paired in equilibrium, so the one with equilibrium vacancies counts from the pair, and equals the migration barrier. Clusters aren't allowed for. A guest that prefers another sort of site has to pay that difference too. A removed host atom joins the host. A relaxation volume is by how much the defect would swell the crystal at a fixed shape (which the bulk modulus also assumes), and directions are on the conventional cell's three axes.", "known_errors": "Against measurements, the main method's activation energies were 7% off on average (0.23 eV, and at worst 32% too low, for Pt in Pt) for self-diffusion in 9 metals, and 6% off on average (0.22 eV, and at worst 17% too high, for Al in Zr) for 14 solutes in Ni, W, Ti and Zr. Differences between guests in one host were off by 0.28 eV, which is 74% of their mean size, and 10 of the 11 over 0.3 eV had the right sign. That misses our mark for the differences. The barrier wasn't checked apart from the other terms. In tests, a final mesh 1.6 times as dense moved 9 barriers by 0.01 eV on average (0.4% of their size, and 0.03 eV at most), and 21 vacancies' formation energies by 0.03 eV on average (1.4% of their size, and 0.13 eV at most). Cells of twice the size moved 14 barriers by 0.09 eV on average (3.0% of their size, and 0.39 eV at most), and 12 vacancies' formation energies by 0.07 eV on average (2.3% of their size, and 0.29 eV at most). VASP in our DFT code's place moved 7 barriers by 0.01 eV on average (0.3% of their size, and 0.02 eV at most), and 4 vacancies' formation energies by 0.01 eV on average (0.3% of their size, and 0.02 eV at most). The search can miss a lower path or form. Of 53 routes that a test searched again, twice as hard and with other potentials, 4 ended with a saddle or a resting form over 0.1 eV lower, and 2 with one that much higher, by up to 23% of the barrier. Binding energies are less sure in proportion. The denser mesh moved 7 of them by 0.03 eV on average (9% of their size, and 0.06 eV at most), and the larger cells moved 10 by 0.04 eV (10%, and 0.14 eV at most).", "host": {"name": "Re", "structure": "hexagonal close-packed", "space_group": "P6_3/mmc (194)", "r²SCAN lattice constants, Å": [2.759, 2.759, 4.46], "r²SCAN bulk modulus, GPa": 387, "supercell": "96 sites, at least 11.04 Å from their images"}, "values": {"migration barrier, eV": {"r²SCAN": 1.85, "PBEsol": 1.88, "RPBE": 1.73, "optB86b-vdW": 1.81}, "vacancy's formation energy, eV": {"r²SCAN": 3.25, "PBEsol": 3.49, "RPBE": 3.13, "optB86b-vdW": 3.33}, "activation energy with equilibrium vacancies, eV": {"r²SCAN": 4.74, "PBEsol": 4.98, "RPBE": 4.48, "optB86b-vdW": 4.77}, "binding energy of the lowest pair, eV": {"r²SCAN": 0.36, "PBEsol": 0.39, "RPBE": 0.38, "optB86b-vdW": 0.37}, "activation energy at a fixed concentration of vacancies, eV": {"r²SCAN": 1.48, "PBEsol": 1.49, "RPBE": 1.35, "optB86b-vdW": 1.43}, "r²SCAN binding energy of a pair 4.78 Å apart, partly with the quicker settings, eV": 0.12, "the path's highest hop that moves the guest": {"in which": "the guest moves 2.5 Å", "its top over the lowest pair, eV": {"r²SCAN": 1.17, "PBEsol": 1.23, "RPBE": 1.03, "optB86b-vdW": 1.13}}, "directions": "That barrier is for travel within the (0 0 1) plane or any equivalent. A vacancy that goes further than 5.0 Å from the guest wasn't tried, and might open more directions at that barrier.", "migration barrier in all three dimensions (an upper bound), eV": {"r²SCAN": 1.97, "PBEsol": 2.04, "RPBE": 1.87, "optB86b-vdW": 1.96}, "agreement": "r²SCAN, PBEsol, RPBE and optB86b-vdW put the migration barrier from 1.73 to 1.88 eV, a spread of 8% of r²SCAN's value."}, "rates": {"about": "Each is log₁₀ of a rate in s⁻¹, as ν exp(−E/kT) with that functional's energy. ν is 2.6 THz, the frequency in a sine-shaped well of the limiting hop's r²SCAN height, length and mass. That leaves out the entropy and the number of equivalent hops, which can add two or more decades, and an error of 0.1 eV is 0.75 decades at 400 °C.", "one pair's passages over the highest saddle": {"100 °C": {"r²SCAN": -12.5, "PBEsol": -12.9, "RPBE": -11.0, "optB86b-vdW": -12.0}, "400 °C": {"r²SCAN": -1.4, "PBEsol": -1.6, "RPBE": -0.6, "optB86b-vdW": -1.1}, "800 °C": {"r²SCAN": 3.7, "PBEsol": 3.6, "RPBE": 4.3, "optB86b-vdW": 3.9}}, "one guest atom's, with equilibrium vacancies": {"100 °C": {"r²SCAN": -51.6, "PBEsol": -54.9, "RPBE": -48.1, "optB86b-vdW": -52.0}, "400 °C": {"r²SCAN": -23.1, "PBEsol": -24.9, "RPBE": -21.1, "optB86b-vdW": -23.3}, "800 °C": {"r²SCAN": -9.8, "PBEsol": -11.0, "RPBE": -8.6, "optB86b-vdW": -10.0}}}, "the lowest form, in r²SCAN": {"form": "The guest is on a site of Re, 0.1 Å from its centre. Empty site: Re (2.7 Å from the guest).", "guest's nearest atoms' distances, Å": {"Re": [2.75, 2.76, 2.76, 2.78, 2.78, 2.78, 2.82, 2.82, 2.82, 2.84, 2.9]}, "guest's Bader charge, e": 0.02, "guest's Bader volume, Å³": 14.9, "guest's moment, μB": 0.0, "relaxation volume, Å³": -1.6, "atoms around the guest (x y z from it, Å)": "Re 1.31 -2.41 0.00; Re 1.34 -0.78 -2.28; Re 1.34 -0.78 2.28; Re 1.30 2.45 0.00; Re -0.10 1.61 2.26; Re -0.10 1.61 -2.26; Re -1.53 -2.37 0.00; Re -1.49 -0.79 2.26; Re -1.49 -0.79 -2.26; Re -1.47 2.43 0.00; Re -2.90 -0.01 0.00"}, "the highest saddle, in r²SCAN": {"on a hop in which": "an atom of Re moves 2.65 Å", "that atom's nearest atoms' distances, Å": {"Re": [2.52, 2.53, 2.54, 2.55, 3.02, 3.03, 3.03, 3.03]}, "guest's nearest atoms' distances, Å": {"Re": [2.77, 2.77, 2.78, 2.78, 2.78, 2.79, 2.83, 2.84, 2.84, 2.86, 2.86, 3.39]}, "guest's Bader charge, e": 0.08, "guest's Bader volume, Å³": 14.5, "guest's moment, μB": 0.0, "relaxation volume, Å³": 0.1, "atoms around the guest (x y z from it, Å)": "Re -1.40 -2.39 -0.06; Re -2.77 -0.01 -0.07; Re 0.10 1.75 2.15; Re 1.56 -0.79 2.15; Re -1.33 2.45 -0.06; Re 1.45 -2.38 -0.05; Re 2.83 0.02 -0.09; Re 1.43 2.45 -0.09; Re -1.34 -0.77 -2.38; Re 1.43 -0.78 -2.35; Re 0.04 1.63 -2.35; Re -0.67 -0.39 3.30"}, "path": {"about": "Energies here are r²SCAN's with the quicker settings, over form A, which is the lowest with the final ones. These hops can be repeated without end, and each round advances the guest by 1.38 Å along [1 0 0] on average.", "forms": {"A": {"energy, eV": 0.0, "form": "The guest is on a site of Re, 0.1 Å from its centre. Empty site: Re (2.7 Å from the guest)."}, "B": {"energy, eV": 0.03, "form": "The guest is on a site of Re, 0.12 Å from its centre. Empty site: Re (2.6 Å from the guest)."}, "C": {"energy, eV": 0.16, "form": "The guest is on a site of Re, 0.02 Å from its centre. Empty site: Re (4.5 Å from the guest)."}}, "hops": [{"from": "B", "to": "C", "in which": "an atom of Re moves 2.65 Å", "top, eV": 1.85}, {"from": "C", "to": "B", "in which": "an atom of Re moves 2.65 Å", "top, eV": 1.85}, {"from": "B", "to": "B", "in which": "the guest moves 2.5 Å", "top, eV": 1.19}]}, "run_times": ["r²SCAN relaxation of the perfect supercell, in our DFT code (96 atoms): 49 s on 16 vCPUs (AMD EPYC).", "r²SCAN single points at the full cutoff, on the fine mesh with a search for lower electronic states, and on the coarse mesh, in our DFT code, 2 runs (95 to 96 atoms): 520 to 532 s each on 16 vCPUs (AMD EPYC).", "single points in PBEsol, RPBE, optB86b-vdW, in our DFT code, 2 runs (95 to 96 atoms): 114 to 126 s each on 8 vCPUs (AMD EPYC).", "relaxations of a reference crystal or molecule in each functional, in our DFT code, 4 runs (2 atoms): 7 to 22 s each on 8 vCPUs (AMD EPYC, Intel Xeon 6975P-C, Intel Xeon Platinum 8488C).", "a search for forms and paths with the learned potential PET-OMat-S 1.0, which only proposes structures (95 atoms): 139 s on 8 vCPUs (Intel Xeon).", "a stretch of the search for the lowest path, which is many r²SCAN relaxations and elastic bands, in our DFT code (95 atoms): 120 s on one H100.", "r²SCAN single points at the full cutoff, on the fine mesh with a search for lower electronic states, and on the coarse mesh, in our DFT code, 7 runs (95 to 96 atoms): 33 to 41 s each on one H100.", "single points in PBEsol, RPBE, optB86b-vdW, in our DFT code, 2 runs (95 to 96 atoms): 10 to 30 s each on one H100.", "a search for single sites' forms with the learned potential PET-OMat-S 1.0, which only proposes structures, 2 runs (95 to 96 atoms): 38 to 129 s each on 4 vCPUs (AMD EPYC, Intel Xeon).", "r²SCAN relaxations of one site, in our DFT code, 2 runs (95 to 96 atoms): 41 to 104 s each on 8 vCPUs (AMD EPYC, AMD EPYC 9755)."]}